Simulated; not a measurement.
{"formula": "OsC6N4H8Cl4", "space_group": "P-1", "property": "Bader charges", "method": {"name": "r²SCAN+rVV10, with Bader's analysis of the density", "program": "our DFT code", "known_error": "In our tests on over 100 crystals, our DFT code's and VASP's mean charges of an element differed by 0.01 e in the median, and by about 0.3 e at most, in perchlorates, where our DFT code's match a calculation with all the electrons."}, "notes": ["Sites are numbered by element in the order of the structure's list, and are given only where an element's atoms differ by 0.05 e or more.", "A Bader charge is not an oxidation state: in a salt it's usually smaller, and in an alloy it also counts how the atoms share the space.", "Our own script averages the atoms' charges, and gives any maximum of the density on a bond between two like atoms of a non-metal or metalloid to those atoms.", "The values leave out spin–orbit coupling.", "The remaining notes are on the crystal's structure and ground state.", "Without a U, the gap in r²SCAN+rVV10 of a compound with moments on an open d shell can be several times too narrow.", "With spin–orbit coupling a gap in r²SCAN+rVV10 is usually too narrow, so it needn't be nearer the real one than the gap without.", "The magnetic orders were compared without spin–orbit coupling, which is strong on Os, and can change which is lowest.", "r²SCAN+rVV10 can choose the wrong magnetic order, or give one to a crystal that really has none."], "values": {"mean_charges_e": {"Os": 1.64, "C": 0.31, "N": -0.82, "H": 0.23, "Cl": -0.52}, "charges_of_unlike_sites_e": {"C1": 0.45, "C2": 0.45, "C3": 0.02, "N1": -0.78, "N2": -0.86, "H1": 0.13, "H2": 0.15, "H3": 0.14, "H4": 0.51}, "mean_basin_volumes_Å3": {"Os": 13.2, "C": 10.3, "N": 11.0, "H": 5.1, "Cl": 29.4}}, "structure": {"cell": {"a": 6.47, "b": 7.015, "c": 7.412, "alpha": 114.78, "beta": 110.42, "gamma": 93.65}, "sites": [["Os", "1a", 0, 0, 0], ["C", "2i", 0.2844, 0.2962, 0.4914], ["C", "2i", 0.3707, 0.7518, 0.4605], ["C", "2i", 0.4957, 0.6421, 0.3501], ["N", "2i", 0.274, 0.1566, 0.2949], ["N", "2i", 0.4871, 0.1312, 0.3288], ["H", "2i", 0.1336, 0.3441, 0.5053], ["H", "2i", 0.194, 0.7563, 0.4028], ["H", "2i", 0.433, 0.5315, 0.1785], ["H", "2i", 0.4799, 0.9772, 0.7944], ["Cl", "2i", 0.1563, 0.7011, 0.9012], ["Cl", "2i", 0.1812, 0.1439, 0.8468]], "relaxed_in": "r²SCAN+rVV10", "starting_structure": "a measured one from the Crystallography Open Database"}, "ground_state": {"method": "r²SCAN+rVV10", "program": "our DFT code", "energy_above_hull_meV_per_atom": 229, "magnetic_order": "antiferromagnetic"}, "run_times": {"this_property": ["Our DFT code, r²SCAN+rVV10 single point with Bader charges (46 atoms, 90 k-points, spin-polarised): 75 s on 16 vCPUs (AMD EPYC)."]}}